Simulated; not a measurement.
{"formula": "Li4Fe3Sn2V3O16", "space_group": "P1", "property": "magnetic ground state among collinear orders", "method": {"name": "r²SCAN+U (U = 2.5 eV on Fe and 1 eV on V)", "program": "dft", "known_error": "On oxides and halides with a U in our tests, it told rightly whether a magnet has a net moment or is an antiferromagnet in 158 of 184, missed measured ordered moments by 0.3 μB on average, and gave an order to 10 of 11 that really have none. Its competing phases and elements may have used any of our builds. Put on one zero, their energies agreed within 0.13 meV per atom in nine of ten, but about one magnetic run in fifty ended in another state."}, "notes": ["The moments are spins alone, and a site's is that within a sphere whose radius is about 0.4 of its atom's shortest bond.", "A label such as Fe1 counts that element's sites, in the structure's order.", "The values with spin–orbit coupling rest on a further run, with no atom moved and the spins started along c. All the others leave it out.", "In our tests on oxides, the gap in r²SCAN with a U missed measured ones by 0.5 eV on average, and was about as often too wide as too narrow."], "caution": "Some of these results are doubtful; see the notes after them.", "values": {"magnetic_order": "antiferromagnetic", "kind_of_order_is_decided_in_this_method": false, "net_moment_μB_per_formula_unit": 0.0, "site_moments_μB": {"Fe1": [3.95, -3.95], "Fe2": [3.98, -3.98], "Fe3": [3.98, -3.98], "V1": [1.45, -1.45], "V2": [0.78, -0.78], "V3": [0.8, -0.8], "O1": [0.1, -0.1], "O2": [0.14, -0.14], "O4": [0.12, -0.12], "O5": [0.12, -0.12], "O7": [0.05, -0.05], "O8": [0.09, -0.09], "O9": [0.12, -0.12], "O10": [0.09, -0.09], "O11": [0.09, -0.09], "O12": [0.04, -0.04], "O13": [0.18, -0.18], "O14": [0.09, -0.09], "O15": [0.08, -0.08]}, "with_spin_orbit": {"sizes_of_spin_moments_μB": {"Fe": 3.97, "V": {"from": 0.78, "to": 1.45}, "O": {"from": 0.0, "to": 0.18}}}, "without_it_on_the_same_k_points": {"sizes_of_spin_moments_μB": {"Fe": 3.97, "V": {"from": 0.78, "to": 1.45}, "O": {"from": 0.0, "to": 0.18}}}, "list_of_orders": [{"order": "spins opposed in none of the V1–V2 pairs at 2.83 Å, all of the Fe1–V2 pairs at 2.89 Å, none of the Fe2–Fe3 pairs at 2.91 Å and none of the Fe3–V2 pairs at 5.08 Å", "energy_meV_per_magnetic_atom": -13.2}, {"order": "spins opposed in none of the V1–V2 pairs at 2.83 Å, all of the Fe1–V2 pairs at 2.89 Å, all of the Fe2–Fe3 pairs at 2.91 Å and all of the Fe3–V2 pairs at 5.08 Å", "energy_meV_per_magnetic_atom": -12.8}, {"order": "spins opposed in none of the V1–V2 pairs at 2.83 Å, all of the Fe1–V2 pairs at 2.89 Å, none of the Fe2–Fe3 pairs at 2.91 Å and all of the Fe3–V2 pairs at 5.08 Å", "energy_meV_per_magnetic_atom": -12.7}, {"order": "spins opposed in all of the V1–V2 pairs at 2.83 Å, none of the Fe1–V2 pairs at 2.89 Å, all of the Fe2–Fe3 pairs at 2.91 Å and none of the Fe3–V2 pairs at 5.08 Å", "energy_meV_per_magnetic_atom": -11.3}, {"order": "the ground state's order (spins opposed in all of the V1–V2 pairs at 2.83 Å, none of the Fe1–V2 pairs at 2.89 Å, all of the Fe2–Fe3 pairs at 2.91 Å and all of the Fe3–V2 pairs at 5.08 Å)", "energy_meV_per_magnetic_atom": -11.3}, {"order": "parallel spins", "energy_meV_per_magnetic_atom": 0}]}, "structure": {"cell": {"a": 5.894, "b": 5.924, "c": 9.663, "alpha": 89.82, "beta": 90.11, "gamma": 119.8}, "sites": [["Li", "1a", 0, 0, 0], ["Li", "1a", 0.0016, 0.0016, 0.5016], ["Li", "1a", 0.3201, 0.6678, 0.0992], ["Li", "1a", 0.6527, 0.332, 0.5996], ["Fe", "1a", 0.6536, 0.8262, 0.7822], ["Fe", "1a", 0.8275, 0.1712, 0.2823], ["Fe", "1a", 0.8279, 0.6641, 0.2811], ["Sn", "1a", 0.3305, 0.6666, 0.5022], ["Sn", "1a", 0.6642, 0.3359, 0.0027], ["V", "1a", 0.1658, 0.3418, 0.784], ["V", "1a", 0.1647, 0.8276, 0.7733], ["V", "1a", 0.3389, 0.1732, 0.2745], ["O", "1a", 0.0025, 0.9904, 0.6883], ["O", "1a", 0.0128, 0.0107, 0.1868], ["O", "1a", 0.0263, 0.523, 0.6561], ["O", "1a", 0.1563, 0.3229, 0.3967], ["O", "1a", 0.1578, 0.8384, 0.3941], ["O", "1a", 0.3206, 0.169, 0.8913], ["O", "1a", 0.3152, 0.6896, 0.89], ["O", "1a", 0.4679, 0.9643, 0.6539], ["O", "1a", 0.4727, 0.5164, 0.6564], ["O", "1a", 0.5005, 0.4752, 0.1547], ["O", "1a", 0.5028, 0.0357, 0.1543], ["O", "1a", 0.6305, 0.3196, 0.3877], ["O", "1a", 0.6747, 0.8401, 0.3955], ["O", "1a", 0.8343, 0.6798, 0.8979], ["O", "1a", 0.8385, 0.1671, 0.8936], ["O", "1a", 0.9556, 0.4811, 0.1572]], "relaxed_in": "r²SCAN+U (U = 2.5 eV on Fe and 1 eV on V)", "starting_structure": "a calculated one from the Materials Project"}, "ground_state": {"method": "r²SCAN+U", "program": "dft", "energy_above_hull_meV_per_atom": 42}, "notes_on_the_results": {"notes": ["By their coarse meshes of k-points, the list's energies can be several meV off.", "The magnetic order is undecided, since the lowest states are too close to rank with confidence. One of them has a net moment of 9.0 μB per formula unit, and the values are for another. Spins are opposed in all of the Fe1–V1 pairs at 2.88 Å and in all of the V1–V2 pairs at 2.88 Å.", "This is the lowest state found from 79 collinear starts. The list's distances and energies, per Fe or V atom, are from rougher runs with fewer k-points, on the structure relaxed from parallel spins. With the two compared states relaxed and with the full k-points, this state lies 15.4 meV per Fe or V atom below parallel spins. The order that is lowest in the list ends 0.7 meV per Fe or V atom above this one. The gap depends on the order: in r²SCAN+U and on the same k-points, another state, with a net moment of 9.0 μB per formula unit, has a gap that is 0.12 eV narrower. The list leaves out further states, from −12.3 up.", "The electrons with a U may settle in several states, and this is the lowest that a search found in this cell."]}}